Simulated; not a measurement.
{"property": "hyperfine couplings of a paramagnetic defect, as ESR and ENDOR would see them", "host": "α-Al₂O₃", "formula": "Al2O3", "defect": "N on a site of O next to a vacancy of O", "symbol": "N_O–v_O", "charge": 0, "spin_S": "1/2", "method": "Every coupling is calculated by DFT, and not measured, in the plane-wave PAW program VASP 6.6.1 (a patched build), with the tensors as in Szász, Hornos, Marsman and Gali (Phys. Rev. B 88, 075202). Each is under its method's name: the screened hybrid HSE06; DD-PBE0, an unscreened hybrid with a share of 1/ε∞ = 0.322 of exact exchange (with ε∞ from r²SCAN in our DFT code); the meta-GGA r²SCAN; or the GGA PBEsol. With less exact exchange a trapped carrier tends to spread further. The cell has 190 sites, on r²SCAN's lattice from our DFT code, with the Γ point alone, a cutoff of 400 eV and the PAW files Al_GW, N and O. The starting structure and the spin came from an earlier search over sites, shapes and spins, in r²SCAN and HSE06 in our DFT code. HSE06 relaxed it at that spin, aiming at forces under 0.05 eV/Å. Each method was then made self-consistent at that one structure and spin, from HSE06's orbitals. The contact term includes VASP's perturbative term for the core's polarisation at N and O, which VASP finds with a GGA's potential in every method. It leaves out the frozen core's polarisation at Al. The calculation is scalar-relativistic, with no spin–orbit coupling, and so has no g shift and no orbital term. It has no vibrations either. Nuclear spins, moments and abundances are from EasySpin's table, after Stone (IAEA INDC(NDS)-0658 and 0650).", "lab_check": "For nuclei other than transition-metal guests' own, the method passed its check against 73 measured couplings of 45 centres: HSE06's median error in a coupling's size was 7%, with 65 within 30%. DD-PBE0's was 7%, r²SCAN's 10% and PBEsol's 19%. HSE06's median error in 16 measured quadrupole couplings' sizes was 8%, and 58 of 71 centres had the point group of their source's model. Signs weren't checked, and many of the measured values were read from abstracts or from others' tables. Another 8 measured centres have no finished calculation.", "known_error": "In tests in HSE06 on a few centres, the largest coupling of the atom with the most spin changed by up to 7% in a cell twice as large (5 centres, in SiC, AlN, Si₃N₄ and HfO₂), by up to 3% with a higher cutoff and finer grids (9 centres), and by under 1% when relaxed further (10). In the first two of those tests, weaker couplings changed by up to 11% and 6%. All of those were at the Γ point. For five more centres in smaller cells of InGaZnO₄, In₂O₃ and ZnO, three of them at a mean-value point, the higher cutoff and finer grids changed none by over 4%. In narrower gaps the spin reaches further, and the errors are larger: for Se⁺ in Si, in PBEsol, 512 sites on a mesh changed the nearest Si's coupling by about 20%, and a weaker one by over a factor of two. Each PAW file was tested on a few small radicals or free ions, against all-electron X2C in PySCF in the same functional, with the coupling's operator by our own code. Each isotope below has VASP's error in a for the worst test with s-like spin, and for the worst with pure p or d spin, whose a comes from polarisation alone, where there was such a test. Those errors are percentages of the all-electron HSE06 value, and a positive one lies on the side away from zero. With p or d spin, much of r²SCAN's and PBEsol's difference from HSE06 in a is this error in the core's treatment, so b and the atoms' spins compare the functionals more fairly. The field gradients weren't tested in that way. Quadrupole couplings of B, Zn, Ga, Ge and In may be somewhat off. Searching 61 defects again, with three times the random moves, found a lower state at 7 of their 183 stable charges (4%).", "definitions": "Couplings are for H = S·A·I, with the state's whole spin S, and include the sign of the isotope's magnetic moment. The isotropic part a is the contact term. The axial part b is half of the dipolar principal value of largest size, so an axial tensor has a + 2b along its axis and a − b across it. At g = 2, 28.0 MHz splits a line by 1 mT. Vzz is the electric field gradient's principal value of largest size, and η is |Vxx − Vyy|/|Vzz|. In the methods other than HSE06, b and Vzz are from the principal values whose axes lie nearest to HSE06's. An atom's spin is the net spin, in electrons, of all the space that is nearer to it than to any other atom, so a vacancy's is shared among its neighbours. The parts by angular momentum are those within its PAW sphere, which misses much of a diffuse orbital and can take in some of a neighbour's. Places are in Å from the defect's middle. They and the axes are in the Cartesian frame of the primitive cell below. A small v is a vacancy.", "notes": ["The quadrupole coupling of Al may be somewhat too small, through its PAW file."], "structure_in_HSE06": {"in_words": "One N lies on a 4-fold site of O, with 4 Al at 1.83 to 1.88 Å. A 4-fold site of O is empty, 2.41 Å from the N.", "atoms_as_element_x_y_z_spin": ["N -1.04 -0.60 0.00 0.06", "Al -0.40 -2.11 -0.81 0.00", "Al -0.51 0.57 1.36 0.08", "Al -0.52 0.56 -1.37 0.08", "Al -2.74 -0.77 0.79 0.01", "Al 2.00 2.03 -0.90 0.26", "Al 2.00 -0.84 0.90 0.23", "O -1.12 1.91 -0.02 0.02", "O 0.51 1.94 -2.14 0.03"]}, "spin_on_all_atoms_by_element": {"HSE06": {"Al": 0.67, "N": 0.06, "O": 0.27}, "DD-PBE0": {"Al": 0.67, "N": 0.06, "O": 0.27}, "r²SCAN": {"Al": 0.66, "N": 0.07, "O": 0.27}, "PBEsol": {"Al": 0.65, "N": 0.07, "O": 0.28}}, "isotopes": {"¹⁴N": {"I": "1", "γ/2π_MHz/T": 3.078, "Q_barn": 0.02044, "natural_abundance_percent": 99.632, "tests_on_radicals": {"with s-like spin": {"all_electron_a_in_HSE06_MHz": 127, "VASP's_error_percent": {"HSE06": 2, "r²SCAN": 13, "PBEsol": 5}}, "with pure p spin": {"all_electron_a_in_HSE06_MHz": 26.2, "VASP's_error_percent": {"HSE06": 6, "r²SCAN": 67, "PBEsol": 22}}, "VASP's_error_in_b_in_HSE06_percent": 3}}, "²⁷Al": {"I": "5/2", "γ/2π_MHz/T": 11.103, "Q_barn": 0.1466, "natural_abundance_percent": 100.0, "tests_on_radicals": {"with s-like spin": {"all_electron_a_in_HSE06_MHz": 640, "VASP's_error_percent": {"HSE06": -1, "r²SCAN": -5, "PBEsol": 0}}, "with pure p spin": {"all_electron_a_in_HSE06_MHz": -118, "VASP's_error_percent": {"HSE06": 4, "r²SCAN": 11, "PBEsol": -4}}, "VASP's_error_in_b_in_HSE06_percent": 0}}, "¹⁷O": {"I": "5/2", "γ/2π_MHz/T": -5.774, "Q_barn": -0.0256, "natural_abundance_percent": 0.038, "tests_on_radicals": {"with s-like spin": {"all_electron_a_in_HSE06_MHz": -275, "VASP's_error_percent": {"HSE06": 3, "r²SCAN": 15, "PBEsol": 6}}, "with pure p spin": {"all_electron_a_in_HSE06_MHz": -58.8, "VASP's_error_percent": {"HSE06": 5, "r²SCAN": 69, "PBEsol": 19}}, "VASP's_error_in_b_in_HSE06_percent": 2}}}, "about_the_shells": "No symmetry was imposed on the runs. The approximate point group has those of the crystal's operations that keep the nearby atoms within 0.07 Å (0.2 Å in a flexible network, if its bonds match), and the main spins and their couplings within 15%, in HSE06 or on a mesh if one was run. Spins and tensors are averaged over it, since the supercell and its k-point often have less symmetry than the defect. Where they split like nuclei by more than that, the group found is too low. A shell is the nuclei of one element that lie about as far from the defect's middle and whose principal values match within about 5% of the largest, by symmetry or by chance. Its values are their mean, and its place, neighbours and axis are those of one of them. Only the defect's own atoms, those with the most spin and the most strongly coupled are given, and none that lies nearly as close to the defect's image in the next cell. The values are for one frozen structure, whose spin can be gathered on fewer atoms than ESR finds. A real centre that hops or tunnels between like distortions shows their average, and one on another of the host's sites may differ.", "approximate_point_group": "C1", "shells": [{"nucleus": "¹⁴N", "count": 1, "role": "the defect's own", "place_Å": "-1.04 -0.60 0.00", "from_the_nearest_atom_with_the_most_spin_Å": 4.12, "neighbours": "4 Al at 1.83 to 1.88 Å", "spin_on_each_atom": {"HSE06": 0.063, "DD-PBE0": 0.063, "r²SCAN": 0.069, "PBEsol": 0.066}, "spin_in_its_sphere_in_HSE06": {"s": 0.005, "p": 0.04}, "isotropic_a_MHz": {"HSE06": 12.3, "DD-PBE0": 12.8, "r²SCAN": 14.4, "PBEsol": 11.1}, "core's_part_of_a_in_HSE06_MHz": -2.83, "axial_b_MHz": {"HSE06": 3.17, "DD-PBE0": 3.17, "r²SCAN": 3.59, "PBEsol": 3.22}, "principal_values_in_HSE06_MHz": [18.7, 9.19, 9.17], "axis_of_b_in_HSE06": "0.89 0.44 0.11", "quadrupole_coupling_eQVzz/h_MHz": {"HSE06": 1.26, "DD-PBE0": 1.26, "r²SCAN": 1.33, "PBEsol": 1.24}, "η_in_HSE06": 0.86}, {"nucleus": "²⁷Al", "count": 1, "role": "the one with the most spin in HSE06", "place_Å": "2.00 2.03 -0.90", "neighbours": "5 O at 1.85 to 1.94 Å", "spin_on_each_atom": {"HSE06": 0.261, "DD-PBE0": 0.262, "r²SCAN": 0.258, "PBEsol": 0.249}, "spin_in_its_sphere_in_HSE06": {"s": 0.023, "p": 0.036, "d": 0.012}, "isotropic_a_MHz": {"HSE06": 211, "DD-PBE0": 208, "r²SCAN": 217, "PBEsol": 222}, "axial_b_MHz": {"HSE06": 16.3, "DD-PBE0": 16.3, "r²SCAN": 16.3, "PBEsol": 15.8}, "principal_values_in_HSE06_MHz": [243, 195, 194], "axis_of_b_in_HSE06": "0.45 0.72 -0.53", "quadrupole_coupling_eQVzz/h_MHz": {"HSE06": 6.18, "DD-PBE0": 6.23, "r²SCAN": 5.59, "PBEsol": 6.07}, "η_in_HSE06": 0.29}, {"nucleus": "²⁷Al", "count": 1, "place_Å": "2.00 -0.84 0.90", "from_the_nearest_atom_with_the_most_spin_Å": 3.39, "neighbours": "5 O at 1.84 to 1.94 Å", "spin_on_each_atom": {"HSE06": 0.229, "DD-PBE0": 0.23, "r²SCAN": 0.226, "PBEsol": 0.219}, "spin_in_its_sphere_in_HSE06": {"s": 0.02, "p": 0.031, "d": 0.01}, "isotropic_a_MHz": {"HSE06": 181, "DD-PBE0": 178, "r²SCAN": 186, "PBEsol": 193}, "axial_b_MHz": {"HSE06": 14.1, "DD-PBE0": 14.1, "r²SCAN": 14.0, "PBEsol": 13.7}, "principal_values_in_HSE06_MHz": [209, 167, 167], "axis_of_b_in_HSE06": "-0.44 0.73 -0.52", "quadrupole_coupling_eQVzz/h_MHz": {"HSE06": 7.14, "DD-PBE0": 7.22, "r²SCAN": 6.57, "PBEsol": 6.9}, "η_in_HSE06": 0.21}, {"nucleus": "¹⁷O", "count": 1, "place_Å": "0.51 1.94 -2.14", "from_the_nearest_atom_with_the_most_spin_Å": 1.94, "neighbours": "4 Al at 1.88 to 2.00 Å", "spin_on_each_atom": {"HSE06": 0.03, "DD-PBE0": 0.03, "r²SCAN": 0.031, "PBEsol": 0.031}, "spin_in_its_sphere_in_HSE06": {"s": 0.003, "p": 0.019}, "isotropic_a_MHz": {"HSE06": -29.1, "DD-PBE0": -29.3, "r²SCAN": -31.0, "PBEsol": -28.4}, "core's_part_of_a_in_HSE06_MHz": 2.94, "axial_b_MHz": {"HSE06": -4.38, "DD-PBE0": -4.42, "r²SCAN": -4.69, "PBEsol": -4.24}, "principal_values_in_HSE06_MHz": [-37.9, -24.8, -24.7], "axis_of_b_in_HSE06": "0.25 -0.41 0.87", "quadrupole_coupling_eQVzz/h_MHz": {"HSE06": 2.94, "DD-PBE0": 2.95, "r²SCAN": 2.86, "PBEsol": 2.77}, "η_in_HSE06": 0.72}, {"nucleus": "²⁷Al", "count": 1, "place_Å": "-2.74 -0.77 0.79", "from_the_nearest_atom_with_the_most_spin_Å": 5.76, "neighbours": "5 O at 1.87 to 2.04 Å and 1 N at 1.88 Å", "spin_on_each_atom": {"HSE06": 0.009, "DD-PBE0": 0.008, "r²SCAN": 0.009, "PBEsol": 0.009}, "spin_in_its_sphere_in_HSE06": {"s": 0.003, "p": 0.003, "d": 0.001}, "isotropic_a_MHz": {"HSE06": 26.4, "DD-PBE0": 25.6, "r²SCAN": 29.5, "PBEsol": 30.9}, "axial_b_MHz": {"HSE06": 1.61, "DD-PBE0": 1.6, "r²SCAN": 1.79, "PBEsol": 1.67}, "principal_values_in_HSE06_MHz": [29.6, 24.9, 24.8], "axis_of_b_in_HSE06": "0.82 -0.05 -0.58", "quadrupole_coupling_eQVzz/h_MHz": {"HSE06": -7.21, "DD-PBE0": -7.33, "r²SCAN": -6.91, "PBEsol": -6.77}, "η_in_HSE06": 0.48}, {"nucleus": "¹⁷O", "count": 2, "place_Å": "2.69 0.71 -2.16", "from_the_nearest_atom_with_the_most_spin_Å": 1.94, "neighbours": "4 Al at 1.86 to 1.99 Å", "spin_on_each_atom": {"HSE06": 0.035, "DD-PBE0": 0.035, "r²SCAN": 0.035, "PBEsol": 0.036}, "spin_in_its_sphere_in_HSE06": {"s": 0.002, "p": 0.019}, "isotropic_a_MHz": {"HSE06": -17.8, "DD-PBE0": -18.1, "r²SCAN": -19.3, "PBEsol": -16.5}, "core's_part_of_a_in_HSE06_MHz": 3.06, "axial_b_MHz": {"HSE06": -4.22, "DD-PBE0": -4.24, "r²SCAN": -4.69, "PBEsol": -4.15}, "principal_values_in_HSE06_MHz": [-26.2, -13.6, -13.5], "axis_of_b_in_HSE06": "-0.57 -0.04 0.82", "quadrupole_coupling_eQVzz/h_MHz": {"HSE06": 1.96, "DD-PBE0": 1.97, "r²SCAN": 1.82, "PBEsol": 1.81}, "η_in_HSE06": 0.57}, {"nucleus": "¹⁷O", "count": 1, "place_Å": "3.61 1.86 -0.01", "from_the_nearest_atom_with_the_most_spin_Å": 1.85, "neighbours": "4 Al at 1.85 to 1.98 Å", "spin_on_each_atom": {"HSE06": 0.023, "DD-PBE0": 0.023, "r²SCAN": 0.023, "PBEsol": 0.023}, "spin_in_its_sphere_in_HSE06": {"s": 0.002, "p": 0.013}, "isotropic_a_MHz": {"HSE06": -15.3, "DD-PBE0": -15.5, "r²SCAN": -16.2, "PBEsol": -14.5}, "core's_part_of_a_in_HSE06_MHz": 2.17, "axial_b_MHz": {"HSE06": -3.15, "DD-PBE0": -3.17, "r²SCAN": -3.46, "PBEsol": -3.03}, "principal_values_in_HSE06_MHz": [-21.6, -12.2, -12.1], "axis_of_b_in_HSE06": "0.95 0.31 -0.08", "quadrupole_coupling_eQVzz/h_MHz": {"HSE06": 2.29, "DD-PBE0": 2.3, "r²SCAN": 2.17, "PBEsol": 2.13}, "η_in_HSE06": 0.58}, {"nucleus": "¹⁷O", "count": 1, "place_Å": "3.61 -0.67 0.00", "from_the_nearest_atom_with_the_most_spin_Å": 3.26, "neighbours": "4 Al at 1.85 to 1.97 Å", "spin_on_each_atom": {"HSE06": 0.022, "DD-PBE0": 0.022, "r²SCAN": 0.022, "PBEsol": 0.022}, "spin_in_its_sphere_in_HSE06": {"s": 0.002, "p": 0.013}, "isotropic_a_MHz": {"HSE06": -14.2, "DD-PBE0": -14.4, "r²SCAN": -15.1, "PBEsol": -13.6}, "core's_part_of_a_in_HSE06_MHz": 2.03, "axial_b_MHz": {"HSE06": -2.96, "DD-PBE0": -2.98, "r²SCAN": -3.26, "PBEsol": -2.86}, "principal_values_in_HSE06_MHz": [-20.2, -11.3, -11.3], "axis_of_b_in_HSE06": "0.94 -0.32 0.08", "quadrupole_coupling_eQVzz/h_MHz": {"HSE06": 2.26, "DD-PBE0": 2.27, "r²SCAN": 2.14, "PBEsol": 2.1}, "η_in_HSE06": 0.61}], "agreement_between_methods": {"about": "Each is against HSE06. The overlap is 1 − Σ|s − s′|/Σ(|s| + |s′|) over all atoms, and is 1 where their spins are the same. The counts and the mean are over the shells above that have a principal value of 5 MHz or more in HSE06, and the mean is of the changes' sizes, in the principal value whose axis lies nearest to that of HSE06's largest.", "DD-PBE0": {"overlap_of_the_atoms'_spins": 1.0, "shells_with_the_same_sign_of_a": "8 of 8", "same_strongest_shell": true, "mean_change_in_the_largest_principal_value_percent": 2}, "r²SCAN": {"overlap_of_the_atoms'_spins": 0.99, "shells_with_the_same_sign_of_a": "8 of 8", "same_strongest_shell": true, "mean_change_in_the_largest_principal_value_percent": 8}, "PBEsol": {"overlap_of_the_atoms'_spins": 0.98, "shells_with_the_same_sign_of_a": "8 of 8", "same_strongest_shell": true, "mean_change_in_the_largest_principal_value_percent": 6}}, "host_crystal": {"space_group": "R-3c", "primitive_cell_Å": ["-4.7596 0.0000 0.0000", "2.3798 -4.1219 0.0000", "-2.3798 1.3740 4.3321"], "supercell_matrix": [[-2, -3, -1], [0, 2, -1], [3, 0, -1]], "nearest_image_Å": 12.7}, "run_times": ["a rough start in PBEsol or PBEsol+U, an HSE06 relaxation, and the couplings in HSE06 and then in the three other methods, in VASP (189 atoms): 2,524 s on 16 vCPUs (AMD EPYC)."]}